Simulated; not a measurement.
{"formula": "TaON", "space_group": "P2_1/c", "property": "elastic stiffness", "method": {"name": "r²SCAN, from the stresses under strains of about 1% with the atoms relaxed, at 0 K", "program": "our DFT code", "known_error": "In our tests of r²SCAN on semiconductors and insulators without moments, the bulk modulus was typically 6% from the measured one (167 crystals), and the shear modulus 4%, mostly too high (57)."}, "notes": ["The constants are the independent ones, in Voigt's notation, with x along a and y in the plane of a and b.", "The first three moduli are a polycrystal's, as Hill's means of Reuss's and Voigt's bounds, and they give the sound speeds and the Debye temperature. The hydrostatic bulk modulus is a single crystal's, in the limit of zero pressure. The minimum conductivity is Cahill's estimate of what vibrations alone would carry in the same solid fully disordered, at high temperature, and isn't the crystal's.", "An elastically stable crystal can still have unstable vibrations.", "The values leave out spin–orbit coupling.", "The remaining notes are on the crystal's structure and ground state.", "The gap in r²SCAN is typically 20 to 30% too narrow, by our tests."], "caution": "The crystal's structure or ground state is in some doubt; see the notes after the results.", "values": {"bulk_modulus_GPa": 292, "shear_modulus_GPa": 142, "young_modulus_GPa": 366, "poisson_ratio": 0.29, "elastically_stable": true, "elastic_constants_GPa": {"C11": 474, "C12": 195, "C13": 162, "C22": 570, "C23": 192, "C33": 504, "C44": 112, "C55": 120, "C66": 174, "C15": 54.9, "C25": -9.2, "C35": -30.3, "C46": -3.1}, "density_g_per_cm3": 10.9, "hydrostatic_bulk_modulus_GPa": 291, "bulk_modulus_bounds_GPa": [291, 294], "shear_modulus_bounds_GPa": [136, 148], "universal_anisotropy_index": 0.45, "bulk_over_shear_modulus": 2.06, "young_moduli_along_x_y_z_GPa": [352, 452, 401], "linear_compressibilities_along_x_y_z_per_TPa": [1.37, 0.88, 1.19], "longitudinal_sound_speed_km_per_s": 6.63, "transverse_sound_speed_km_per_s": 3.6, "mean_sound_speed_km_per_s": 4.02, "debye_temperature_K": 543, "minimum_lattice_thermal_conductivity_W_per_m_K": 1.6}, "structure": {"cell": {"a": 4.971, "b": 5.035, "c": 5.186, "beta": 99.63}, "sites": [["Ta", "4e", 0.2069, 0.0453, 0.2839], ["O", "4e", 0.4378, 0.1742, 0.653], ["N", "4e", 0.0558, 0.744, 0.5211]], "relaxed_in": "r²SCAN", "starting_structure": "a measured one from the Crystallography Open Database"}, "measured": ["The measured hardness is about 16.8 GPa, on a polycrystal sintered at high pressure (Matizamhuka, thesis, 2008).", "A hardness depends on the load, and on the sample's defects and grain size."], "ground_state": {"method": "r²SCAN", "program": "our DFT code", "energy_above_hull_meV_per_atom": 0, "magnetic_order": "none"}, "notes_on_the_results": {"notes": ["The remaining notes are on the crystal's structure and ground state.", "Only estimates put some other structures of this formula higher, so one may still be lower. They rest partly on a stored DFT result in ABINIT's r²SCAN, shifted by a fit to the scale of our DFT code's r²SCAN, and partly on a structure that a learned potential relaxed, and DFT didn't."]}, "run_times": {"this_property": ["Our DFT code, r²SCAN relaxation in a fixed cell for the elastic constants, 9 runs (12 atoms, 144 k-points): from 10 s (3 steps) to 29 s (8 steps) on 16 vCPUs, summing to 3.1 min."]}}